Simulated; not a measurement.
{"formula": "Al", "space_group": "P-62m", "property": "orbital make-up of the electronic states", "method": {"name": "r²SCAN, with Löwdin's projections of the states", "program": "our DFT code", "known_error": "In our tests on 61 crystals, our DFT code and VASP agreed within 0.05 eV on a centre and 1 point on a share nine times in ten, but another choice of orbitals often changes a share by 10 to 60% of itself, and typically moves a centre by 0.1 eV, or by 0.3 for an early metal's d and 0.7 for a metal's p."}, "notes": ["Our DFT code projects the states on free atoms' orbitals, made orthogonal by Löwdin's method, and our own script averages over energy, so counts and shares are approximate.", "A shell's centre is the mean energy of the middle 80% of its filled states, over all its element's atoms, and its marks are the means around their 10% and 90% points. Its count includes its share of the bonds, so a formally empty shell has one too.", "Energies are from the Fermi level, and states are counted down to −17 eV. A shell may have gaps between its marks, so its centre is a mean and needn't be a level. Weight in a distant band can pull a mark far out, and the centre too.", "Densities of states are of both spins, and are converged to about 5%, except beside narrow peaks and in dips. Those at the Fermi level are averaged over about 0.1 eV, so beside a steep edge they take in its tail.", "The rest of the states lies in shells that aren't named, such as most elements' outer s, or in no orbital, as between the atoms."], "caution": "The crystal's structure or ground state is in some doubt; see the notes after the results.", "structure": {"cell": {"a": 7.774, "c": 2.793}, "sites": [["Al", "1a", 0, 0, 0], ["Al", "2d", "1/3", "2/3", 0.5], ["Al", "3f", 0.3657, 0, 0], ["Al", "3g", 0.6979, 0, 0.5]], "relaxed_in": "r²SCAN", "starting_structure": "a calculated one from the Alexandria database"}, "values": {"filled_shells": {"Al 3p": {"electrons_per_atom": 2.0, "centre_eV": -4.5, "lower_mark_eV": -9.0, "upper_mark_eV": -0.9}}, "states_at_the_fermi_level_per_eV_per_atom": 0.41, "mean_states_per_eV_per_atom_in_ranges_from_the_fermi_level": {"−1.5 to 0 eV": 0.35, "−0.3 to 0 eV": 0.39, "0 to 0.3 eV": 0.42, "0 to 1.5 eV": 0.4}, "shares_at_the_fermi_level_percent": {"Al 3p": 66, "the rest": 34}, "states_at_the_fermi_level_per_eV_per_atom_of_its_element": {"Al 3p": 0.27}}, "ground_state": {"method": "r²SCAN", "program": "our DFT code", "energy_above_hull_meV_per_atom": 67, "magnetic_order": "none"}, "notes_on_the_results": {"notes": ["Within 1.5 eV of the Fermi level the density of states, per eV and atom and averaged over about 0.1 eV, is highest (0.43) at +0.10 eV. Within 1.5 eV of the Fermi level it is lowest (0.28) at −0.95 eV.", "The remaining notes are on the crystal's structure and ground state.", "Another structure of this formula, a measured one (COD 9012002) in space group Fm-3m, lies 65 meV per atom below the crystal."]}, "run_times": {"this_property": ["Our DFT code, r²SCAN single point with density of states (9 atoms, 468 k-points, 2,300-point k-mesh for the density of states): 8 s on 16 vCPUs (AMD EPYC)."]}}